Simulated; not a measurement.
{"formula": "C20H24N4O8", "space_group": "P-1", "property": "Bader charges", "method": {"name": "r²SCAN+rVV10, with Bader's analysis of the density", "program": "our DFT code", "known_error": "In our tests on over 100 crystals, our DFT code's and VASP's mean charges of an element differed by 0.01 e in the median, and by about 0.3 e at most, in perchlorates, where our DFT code's match a calculation with all the electrons."}, "notes": ["Sites are numbered by element in the order of the structure's list, and are given only where an element's atoms differ by 0.05 e or more.", "A Bader charge is not an oxidation state: in a salt it's usually smaller, and in an alloy it also counts how the atoms share the space.", "Our own script averages the atoms' charges, and gives any maximum of the density on a bond between two like atoms of a non-metal or metalloid to those atoms."], "caution": "The crystal's structure or ground state is in some doubt; see the notes after the results.", "structure": {"cell": {"a": 3.851, "b": 9.318, "c": 13.91, "alpha": 93.47, "beta": 93.93, "gamma": 92.38}, "sites": [["C", "2i", 0.0047, 0.3973, 0.1649], ["C", "2i", 0.0741, 0.0194, 0.5439], ["C", "2i", 0.0939, 0.2767, 0.2168], ["C", "2i", 0.1339, 0.5291, 0.2035], ["C", "2i", 0.1725, 0.172, 0.5762], ["C", "2i", 0.2069, 0.6197, 0.9295], ["C", "2i", 0.3105, 0.2897, 0.2992], ["C", "2i", 0.436, 0.0848, 0.8778], ["C", "2i", 0.4442, 0.0075, 0.0442], ["C", "2i", 0.448, 0.4272, 0.3342], ["H", "2i", -0.0118, 0.1706, 0.1909], ["H", "2i", 0.0742, 0.6295, 0.1718], ["H", "2i", 0.0587, 0.6712, 0.9854], ["H", "2i", 0.1336, 0.9379, 0.5944], ["H", "2i", 0.2407, 0.4474, 0.5656], ["H", "2i", 0.2405, 0.6346, 0.5531], ["H", "2i", 0.2836, 0.5156, 0.9529], ["H", "2i", 0.2643, 0.0901, 0.0614], ["H", "2i", 0.381, 0.1973, 0.3385], ["H", "2i", 0.4416, 0.6877, 0.925], ["H", "2i", 0.452, 0.6433, 0.3105], ["H", "2i", 0.4376, 0.0963, 0.7384], ["O", "2i", 0.0835, 0.2703, 0.5237], ["O", "2i", 0.2726, 0.1926, 0.8917], ["O", "2i", 0.3516, 0.194, 0.6568], ["O", "2i", 0.5239, 0.0339, 0.7924], ["N", "2i", 0.3265, 0.5502, 0.5896], ["N", "2i", 0.3443, 0.5417, 0.286]], "relaxed_in": "r²SCAN+rVV10", "starting_structure": "a measured one from the Crystallography Open Database"}, "values": {"mean_charges_e": {"C": 0.49, "H": 0.23, "O": -1.26, "N": -1.36}, "charges_of_unlike_sites_e": {"C1": 0.05, "C2": -0.04, "C3": -0.04, "C4": 0.43, "C5": 1.73, "C6": -0.01, "C7": 0.01, "C8": 1.69, "C9": -0.03, "C10": 1.14, "H1": 0.07, "H2": 0.14, "H3": 0.05, "H4": 0.07, "H5": 0.52, "H6": 0.51, "H7": 0.03, "H8": 0.09, "H9": 0.08, "H10": 0.03, "H11": 0.54, "H12": 0.67}, "mean_basin_volumes_Å3": {"C": 8.9, "H": 4.8, "O": 17.9, "N": 14.2}}, "ground_state": {"method": "r²SCAN+rVV10", "program": "our DFT code", "energy_above_hull_meV_per_atom": 167, "magnetic_order": "none"}, "notes_on_the_results": {"notes": ["The remaining notes are on the crystal's structure and ground state.", "Its volume ends 5% smaller than in the measured structure from which it began. The calculation leaves out thermal and zero-point expansion.", "In our tests on crystals of molecules, so narrow a gap in r²SCAN+rVV10 was typically 25 to 40% narrower than HSE06's, which may itself be too narrow."]}, "run_times": {"this_property": ["Our DFT code, r²SCAN+rVV10 single point with Bader charges (56 atoms, 80 k-points): 31 s on 16 vCPUs (Intel Xeon)."]}}